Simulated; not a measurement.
{"formula": "CuAlSnSe4", "space_group": "I-4", "property": "phonon spectrum", "method": {"name": "harmonic phonons by finite displacements in r²SCAN+rVV10", "program": "The DFT code for the forces and phonopy 4.13 for the interpolation, with our own scripts for the force constants and sums", "known_error": "In our tests of r²SCAN on insulators without moments, the highest optical frequency at Γ, without any longitudinal shift, was typically 1.3% from the measured one (91 crystals) and the entropy at 298 K 1.2% (62), with nine in ten within about 6 and 4%, but one soft polar mode was 30% too low."}, "notes": ["The force constants are from frozen waves at 4 distinct wavevectors, on a superlattice that is at least 11 Å across.", "The LO–TO splitting is from Born charges and ε∞ found by perturbation theory with r²SCAN.", "The optical frequencies at Γ are without the shift of the longitudinal modes.", "The sums over the modes are given whether or not the crystal survives to each temperature, and leave out anharmonicity and thermal expansion.", "An instability between the calculated wavevectors could be missed, as could a weak one to a uniform strain.", "The Debye temperature is that of a Debye spectrum with the same mean frequency, and can lie far from the usual one, which rests on the sound waves.", "The dispersion's lines are in the reciprocal axes of the conventional cell, and run from Γ up to the wave that doubles the primitive cell. A point with * is interpolated, which is least sure for the lowest branches, and can make a real mode imaginary. At ζ = 0 the longitudinal modes have their shift for that direction.", "Wavevectors q are in the reciprocal axes of the conventional cell.", "The values leave out spin–orbit coupling.", "The remaining notes are on the crystal's structure and ground state.", "r²SCAN+rVV10 puts Cu's and Ag's filled d levels too high, so such a compound's gap is typically 0.6 to 1.1 eV too narrow, and can close."], "structure": {"cell": {"a": 5.561, "c": 11.12}, "sites": [["Cu", "2a", 0, 0, 0], ["Al", "2b", 0, 0, 0.5], ["Sn", "2c", 0, 0.5, 0.25], ["Se", "8g", 0.2257, 0.2719, 0.6244]], "relaxed_in": "r²SCAN+rVV10", "starting_structure": "a calculated one from the Materials Project"}, "values": {"has_imaginary_modes": false, "highest_frequency_cm-1": 370, "optical_frequencies_at_gamma_cm-1": [67, 67, 91, 101, 101, 121, 137, 165, 165, 182, 186, 201, 222, 231, 231, 348, 348, 355], "highest_longitudinal_frequency_at_gamma_cm-1": 370, "frequencies_at_zone_boundary_cm-1": {"q = (1/2, 1/2, 0)": [44, 54, 54, 57, 65, 69, 95, 100, 117, 157, 163, 166, 171, 190, 199, 227, 232, 237, 350, 356, 364], "q = (1/2, 0, 1/2)": [46, 58, 68, 70, 76, 79, 100, 106, 110, 141, 156, 169, 177, 185, 195, 223, 235, 239, 345, 356, 364], "q = (0, 0, 1)": [55, 55, 59, 59, 73, 88, 88, 90, 105, 132, 165, 165, 178, 188, 198, 233, 233, 237, 357, 357, 367]}, "dispersion_cm-1": {"(ζ, 0, 0)": {"ζ = 0": [0, 0, 0, 67, 68, 91, 101, 102, 121, 137, 165, 168, 182, 186, 201, 222, 231, 238, 348, 355, 365], "ζ = 1/4*": [35, 36, 47, 67, 72, 83, 102, 103, 117, 136, 163, 168, 182, 185, 198, 222, 233, 238, 349, 351, 365], "ζ = 1/2*": [53, 55, 60, 67, 79, 82, 100, 104, 111, 141, 156, 169, 177, 185, 195, 223, 235, 239, 347, 355, 363], "ζ = 3/4*": [55, 58, 62, 66, 74, 83, 93, 96, 109, 137, 161, 167, 176, 186, 196, 229, 234, 238, 355, 359, 360], "ζ = 1": [55, 55, 59, 59, 73, 88, 88, 90, 105, 132, 165, 165, 178, 188, 198, 233, 233, 237, 357, 357, 367]}, "(ζ, ζ, 0)": {"ζ = 0": [0, 0, 0, 67, 68, 91, 101, 102, 121, 137, 165, 168, 182, 186, 201, 222, 231, 238, 348, 355, 365], "ζ = 1/8*": [20, 27, 38, 67, 70, 86, 100, 103, 118, 137, 164, 167, 182, 185, 200, 222, 232, 238, 349, 352, 365], "ζ = 1/4*": [36, 51, 60, 66, 68, 78, 99, 103, 113, 140, 163, 166, 181, 186, 199, 222, 233, 238, 350, 352, 364], "ζ = 3/8*": [44, 56, 60, 62, 66, 70, 93, 103, 114, 150, 164, 165, 176, 189, 199, 225, 233, 238, 351, 354, 363], "ζ = 1/2": [44, 54, 54, 57, 65, 69, 95, 100, 117, 157, 163, 166, 171, 190, 199, 227, 232, 237, 350, 356, 364]}, "(0, 0, ζ)": {"ζ = 0": [0, 0, 0, 67, 67, 93, 101, 101, 126, 137, 165, 165, 182, 187, 201, 231, 231, 233, 348, 348, 370], "ζ = 1/4*": [17, 17, 28, 67, 67, 91, 100, 100, 122, 139, 165, 165, 182, 185, 201, 231, 231, 234, 349, 349, 369], "ζ = 1/2*": [33, 33, 53, 65, 65, 88, 95, 95, 114, 138, 165, 165, 181, 185, 201, 232, 232, 236, 352, 352, 369], "ζ = 3/4*": [47, 47, 62, 62, 69, 87, 90, 90, 108, 135, 165, 165, 179, 187, 199, 233, 233, 237, 356, 356, 368], "ζ = 1": [55, 55, 59, 59, 73, 88, 88, 90, 105, 132, 165, 165, 178, 188, 198, 233, 233, 237, 357, 357, 367]}}, "density_of_states": {"bin_width_cm-1": 20, "percent_of_modes": [0, 1, 10, 15, 8, 8, 2, 5, 12, 10, 0, 14, 0, 0, 0, 0, 0, 10, 5]}, "mean_frequency_cm-1": 166, "mean_frequency_by_element_cm-1": {"Cu": 117, "Al": 309, "Sn": 141, "Se": 148}, "debye_temperature_of_the_mean_frequency_K": 318, "widest_gap_cm-1": 106, "branch_groups": [{"branches": 9, "range_cm-1": [0, 126], "kinetic_energy_percent": {"Se": 59, "Sn": 19, "Cu": 17}}, {"branches": 6, "range_cm-1": [132, 201], "kinetic_energy_percent": {"Se": 73, "Cu": 24}}, {"branches": 3, "range_cm-1": [222, 239], "kinetic_energy_percent": {"Se": 60, "Sn": 40}}, {"branches": 3, "range_cm-1": [345, 370], "kinetic_energy_percent": {"Al": 82, "Se": 17}}], "zero_point_energy_meV_per_atom": 30.8, "vibrational_free_energy_meV_per_atom": {"50 K": 30, "100 K": 25, "200 K": 3, "298 K": -29, "600 K": -171, "1000 K": -419}, "vibrational_entropy_J_per_K_mol_atoms": {"50 K": 5.2, "100 K": 13.9, "200 K": 27.1, "298 K": 36.1, "600 K": 52.9, "1000 K": 65.5}, "isochoric_heat_capacity_J_per_K_mol_atoms": {"50 K": 8.8, "100 K": 16.1, "200 K": 21.6, "298 K": 23.3, "600 K": 24.5, "1000 K": 24.8}, "isochoric_specific_heat_at_298_K_J_per_g_K": 0.311, "mean_on_site_force_constant_N_per_m": {"Cu": 62, "Al": 168, "Sn": 186, "Se": 128}, "rms_displacement_along_one_axis_at_298_K_Å": {"Cu": 0.133, "Al": 0.103, "Sn": 0.103, "Se": 0.106}, "rms_displacement_along_one_axis_at_0_K_Å": {"Cu": 0.054, "Al": 0.053, "Sn": 0.039, "Se": 0.044}, "rms_displacement_by_axis_at_298_K_Å": {"Cu": {"c": 0.13, "perpendicular to c": 0.134}, "Al": {"c": 0.102, "perpendicular to c": 0.104}, "Sn": {"c": 0.094, "perpendicular to c": 0.107}, "Se": {"c": 0.109, "perpendicular to c": 0.104}}}, "ground_state": {"method": "r²SCAN+rVV10", "program": "dft", "energy_above_hull_meV_per_atom": 11, "magnetic_order": "none"}, "notes_on_the_results": {"notes": ["The zone's boundary is listed only where a wave doubles the cell. The softest mode there has 50% of its kinetic energy on Se, 33% on Sn and 14% on Cu."]}, "run_times": {"this_property": ["r²SCAN+rVV10 single point (7 atoms, 288 k-points): 20 s on 4 vCPUs (AMD EPYC).", "r²SCAN+rVV10 single point, 50 runs: from 10 s (7 atoms, 288 k-points) to 31 s (14 atoms, 144 k-points) on 16 vCPUs (AMD EPYC), summing to 19 min.", "r²SCAN DFPT permittivity and Born charges with their ground state (7 atoms, 128 k-points, 432-point k-mesh for the density and further k-points of its own for the field's response): 56 s on 16 vCPUs (AMD EPYC).", "phonopy, phonon spectrum and thermal properties from given force constants (7 atoms): 3 s on 4 vCPUs (AMD EPYC).", "phonopy, phonon density of states from given force constants (7 atoms): 2 s on 4 vCPUs (AMD EPYC).", "phonopy, phonon dispersion from given force constants (7 atoms): 2 s on 4 vCPUs (AMD EPYC).", "Together these used 5.3 vCPU-hours."]}}